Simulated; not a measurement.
{"formula": "Mg6Ag10Ga", "space_group": "P-31m", "property": "relaxed structure and formation energy", "method": {"name": "r²SCAN", "program": "dft", "known_error": "On alloys and other crystals with few anions or none in our tests, it missed measured formation enthalpies by 0.05 eV per atom and volumes by 1.5% on average. Its competing phases and elements may have used any of our builds. Put on one zero, their energies agreed within 0.13 meV per atom in nine of ten, but about one magnetic run in fifty ended in another state."}, "notes": ["A learned potential took the relaxation's first steps, and DFT finished it. No distortion of lower symmetry was looked for, except any that an order of spins or orbitals brings, so the crystal may be unstable against one.", "The hull is built from a list of measured and predicted phases of these elements, in the same method. Most of those were relaxed by a learned potential and then loosely by DFT, which in a few left the potential's cell as it was.", "In our tests the cohesive energies of 22 transition metals missed by 0.4 eV per atom on average, and a compound carries its elements' errors in proportion.", "The states at the Fermi level are averaged over about 0.1 eV.", "A label such as Ag1 counts that element's sites, in the structure's order.", "The formation energy is relative to hcp Mg, fcc Ag and α-Ga.", "Our list of phases has no other structure of this formula, so none was compared."], "values": {"formation_energy_eV_per_atom": -0.092, "energy_above_hull_meV_per_atom": 72, "cohesive_energy_eV_per_atom": 2.55, "band_gap_eV": 0.0, "states_at_fermi_level_per_eV_per_atom": 0.31, "unenhanced_sommerfeld_coefficient_mJ_per_K2_per_mol_of_atoms": 0.74, "density_g_per_cm3": 6.98, "volume_Å3_per_atom": 18.12, "magnetic_order": "none", "dimensions_of_bonding": 3, "is_polar": false, "nearest_neighbours_Å": {"Mg–Ag": 2.74, "Ag–Ag": 2.82, "Mg–Ga": 2.98}, "neighbours": {"Mg": "9 Ag at 2.74 to 3.14 Å, 1 Ga at 2.98 Å and 1 Mg at 3.12 Å", "Ag1": "6 Mg at 2.77 Å and 2 Ag at 2.82 Å", "Ag2": "8 Ag (2 at 2.82 and 6 at 2.95 Å) and 6 Mg at 3.14 Å", "Ag3": "5 Mg at 2.74 to 2.93 Å, 4 Ag (2 at 2.95 and 2 at 3.04 Å) and 1 Ga at 3.02 Å", "Ga": "6 Mg at 2.98 Å and 6 Ag at 3.02 Å"}, "lowest_mixture_of_other_formulas": [{"formula": "MgAg3", "space_group": "Cmcm", "share_of_atoms": 0.471, "formation_energy_eV_per_atom": -0.13, "structure_is_by_analogy": true}, {"formula": "MgAg", "space_group": "Pm-3m", "share_of_atoms": 0.353, "formation_energy_eV_per_atom": -0.211, "structure_is_from": "the Materials Project"}, {"formula": "MgAgGa", "space_group": "P-62m", "share_of_atoms": 0.176, "formation_energy_eV_per_atom": -0.156, "structure_is_by_analogy": true}], "energy_above_that_mixture_meV_per_atom": 72}, "structure": {"cell": {"a": 7.936, "c": 5.647}, "sites": [["Mg", "6k", 0.3521, 0, 0.1815], ["Ag", "2c", "1/3", "2/3", 0], ["Ag", "2d", "1/3", "2/3", 0.5], ["Ag", "6k", 0.2985, 0, 0.6684], ["Ga", "1a", 0, 0, 0]], "relaxed_in": "r²SCAN", "before_relaxation": {"source": "a calculated one from the Alexandria database", "space_group": "P-31m", "cell": {"a": 8.01, "c": 5.691}, "sites": [["Mg", "6k", 0.3601, 0, 0.1915], ["Ag", "2c", "1/3", "2/3", 0], ["Ag", "2d", "1/3", "2/3", 0.5], ["Ag", "6k", 0.2914, 0, 0.6766], ["Ga", "1a", 0, 0, 0]]}}, "notes_on_the_results": {"notes": ["No lower state came from starting with parallel spins."]}, "run_times": {"relaxation_and_ground_state": ["The learned potential PET-MAD, first guess at the structure, which DFT may not use (17 atoms): 10 s on 4 vCPUs (Intel Xeon).", "r²SCAN single point, 2 runs (17 atoms): 20 s (175 k-points, light settings) and 29 s (36 k-points, spin-polarised) on 4 vCPUs (Intel Xeon).", "r²SCAN single point, 3 runs (17 atoms): from 5 s to 14 s (both of those: 175 k-points, spin-polarised, light settings) on 16 vCPUs, summing to 25 s.", "r²SCAN relaxation, 2 runs (17 atoms): 9 s (324 k-points, 4 steps) and 29 s (175 k-points, 6 steps) on 16 vCPUs.", "r²SCAN single point with band energies (17 atoms, 175 k-points, bands at 95 k-points): 24 s on 16 vCPUs (Intel Xeon).", "Together these used 27 vCPU-minutes."]}}